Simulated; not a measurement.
{"formula": "Y6VO12", "space_group": "R-3", "property": "relaxed structure and formation energy", "method": {"name": "r²SCAN", "program": "dft", "known_error": "On oxides and halides in our tests, it missed measured formation enthalpies by 0.07 eV per atom and volumes by 1% on average. Its competing phases and elements may have used one too. Put on one zero, their energies agreed within 0.13 meV per atom in nine of ten, but about one magnetic run in fifty ended in another state."}, "notes": ["A learned potential took the relaxation's first steps, and DFT finished it. No distortion of lower symmetry was looked for, except any that an order of spins or orbitals brings, so the crystal may be unstable against one.", "The hull is built from a list of measured and predicted phases of these elements, in the same method. Most of those were relaxed by a learned potential and then loosely by DFT, which in a few left the potential's cell as it was.", "In our tests the cohesive energies of 22 transition metals missed by 0.4 eV per atom on average, and a compound carries its elements' errors in proportion.", "The states at the Fermi level are averaged over about 0.1 eV.", "A label such as O1 counts that element's sites, in the structure's order.", "The formation energy is relative to hcp Y (ferromagnetic in r²SCAN, unlike the real metal; the moments lower it by about 40 meV per atom), bcc V and O₂ molecules.", "Our list of phases has no other structure of this formula, so none was compared.", "Without a U, r²SCAN can turn an insulating oxide or halide with moments into a metal.", "r²SCAN can give a metal moments that are too large, or that the real one lacks, and can choose the wrong order."], "structure": {"cell": {"a": 9.662, "c": 9.26}, "sites": [["Y", "18f", 0.0521, 0.2626, 0.6509], ["V", "3a", 0, 0, 0], ["O", "18f", 0.0377, 0.2252, 0.4023], ["O", "18f", 0.0424, 0.1847, 0.891]], "relaxed_in": "r²SCAN", "before_relaxation": {"source": "a calculated one from the Alexandria database", "space_group": "R-3", "cell": {"a": 9.761, "c": 9.354}, "sites": [["Y", "18f", 0.0517, 0.2624, 0.6505], ["V", "3a", 0, 0, 0], ["O", "18f", 0.0376, 0.2249, 0.4022], ["O", "18f", 0.0419, 0.1858, 0.8908]]}}, "values": {"formation_energy_eV_per_atom": -3.489, "energy_above_hull_meV_per_atom": 99, "cohesive_energy_eV_per_atom": 6.83, "band_gap_eV": 0.0, "states_at_fermi_level_per_eV_per_atom": 0.45, "unenhanced_sommerfeld_coefficient_mJ_per_K2_per_mol_of_atoms": 1.06, "density_g_per_cm3": 5.17, "volume_Å3_per_atom": 13.13, "magnetic_order": "ferromagnetic", "kind_of_order_is_decided_in_this_method": true, "net_moment_μB_per_formula_unit": 1.0, "dimensions_of_bonding": 3, "is_polar": false, "nearest_neighbours_Å": {"V–O": 1.91, "Y–O": 2.19}, "neighbours": {"Y": "7 O at 2.19 to 2.50 Å", "V": "6 O at 1.91 Å [VO₆ octahedron, angles 85 to 95°]", "O1": "4 Y at 2.19 to 2.32 Å", "O2": "1 V at 1.91 Å and 3 Y (1 at 2.33, 1 at 2.38 and 1 at 2.50 Å)"}, "shortest_distances_of_other_pairs_Å": {"Y–V": 3.47, "Y–Y": 3.48}, "lowest_mixture_of_other_formulas": [{"formula": "Y2O3", "space_group": "Ia-3", "share_of_atoms": 0.658, "formation_energy_eV_per_atom": -3.871, "structure_is_from": "the Materials Project"}, {"formula": "YVO4", "space_group": "I4_1/amd", "share_of_atoms": 0.316, "formation_energy_eV_per_atom": -3.294, "structure_is_from": "the Materials Project"}, {"formula": "O2", "space_group": "C2/m", "share_of_atoms": 0.026, "formation_energy_eV_per_atom": -0.028, "structure_is_from": "the Materials Project"}], "energy_above_that_mixture_meV_per_atom": 99}, "notes_on_the_results": {"notes": ["Its Fermi level lies about 0.1 eV below a gap of about 2.1 eV, with 1 hole between them for every 19 atoms."]}, "run_times": {"relaxation_and_ground_state": ["The learned potential PET-OMat, first guess at the structure, which DFT may not use (19 atoms): 8 s on 4 vCPUs (Intel Xeon).", "r²SCAN single point, 2 runs (19 atoms): 16 s (54 k-points, spin-polarised) and 20 s (128 k-points, light settings) on 4 vCPUs.", "r²SCAN single point, 8 runs: from 7 s to 23 s (both of those: 19 atoms, 128 k-points, spin-polarised, light settings) on 16 vCPUs, summing to 1.8 min.", "r²SCAN relaxation, 2 runs (19 atoms, 160 k-points): 8 s (4 steps) and 12 s (spin-polarised, 5 steps) on 16 vCPUs (AMD EPYC).", "r²SCAN single point with band energies, 2 runs (19 atoms, 325 k-points, spin-polarised): 17 s (bands at 26 k-points) and 20 s (bands at 178 k-points) on 16 vCPUs (AMD EPYC).", "Together these used 47 vCPU-minutes."]}}